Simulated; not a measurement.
{"formula": "Ca3Cr2O8", "space_group": "C2", "property": "band gap and magnetic moments under pressure", "method": {"name": "r²SCAN+U (U = 1 eV on Cr), from cells of slightly less and more volume with the shape and atoms relaxed, at 0 K", "program": "dft", "known_error": "In our tests of r²SCAN on nine mostly stiff crystals without moments, the gap's dE/d ln V was on average 1.0 eV from the measured one and its dE/dP 7 meV per GPa, though a soft crystal's error per GPa can be many times that, and those tests say nothing of a magnet's slopes."}, "notes": ["The remaining notes are on the crystal's structure and ground state.", "r²SCAN+U can choose the wrong magnetic order, or give one to a crystal that really has none.", "With a U, an order of the d orbitals can distort a crystal far more than it really does."], "caution": "Some of these results are doubtful; see the notes after them.", "structure": {"cell": {"a": 9.536, "b": 5.368, "c": 7.102, "beta": 116.85}, "sites": [["Ca", "2a", 0, 0, 0], ["Ca", "4c", 0.1988, 0.0576, 0.5973], ["Cr", "4c", 0.0971, 0.5557, 0.7893], ["O", "4c", 0.0063, 0.2774, 0.7061], ["O", "4c", 0.0418, 0.7818, 0.321], ["O", "4c", 0.1734, 0.6197, 0.0471], ["O", "4c", 0.2401, 0.5942, 0.7087]], "relaxed_in": "r²SCAN+U (U = 1 eV on Cr)", "starting_structure": "a guess, made by putting other elements into another crystal's structure, and relaxing or resizing it with learned potentials"}, "values": {"gap_slope_with_pressure_meV_per_GPa": -4.6, "gap_slope_with_log_volume_eV": 0.46, "least_direct_gap_slope_with_log_volume_eV": -0.01, "log_moment_slope_with_log_volume": 0.19, "hydrostatic_bulk_modulus_GPa": 99.3}, "ground_state": {"method": "r²SCAN+U", "program": "dft", "energy_above_hull_meV_per_atom": 52, "band_gap_eV": 0.52, "magnetic_order": "ferromagnetic"}, "notes_on_the_results": {"notes": ["With 2% less and more volume (steps of 0.02 in ln V), and the shape and atoms relaxed, in the same magnetic order, the pressure changes by +2.09 and −1.89 GPa, which is a bulk modulus of 99.3 GPa. Each 1% of volume changes a by 0.43%, b by 0.37% and c by 0.31%, and the angles too.", "The r²SCAN+U gap changes by −10 meV when squeezed and by +8 meV when stretched, so dE/d ln V is 0.46 eV and dE/dP is −4.6 meV per GPa.", "The least direct gap changes by 0 meV when squeezed and by 0 meV when stretched, so its dE/d ln V is −0.01 eV and its dE/dP is 0.1 meV per GPa.", "The integral of the spin density's size, which is 0.19 μB per atom, changes by −0.38% when squeezed and by +0.36% when stretched, so d ln m/d ln V is 0.19. The net moment doesn't change.", "Its elastic constants didn't settle whether the structure is mechanically stable, and these results are for it with its symmetry kept.", "A slope of under 1 eV in the volume is within the method's error, so even its sign is unsure.", "The remaining notes are on the crystal's structure and ground state.", "The crystal's relaxation began in space group R-3m with 13 atoms in the primitive cell, and didn't keep that symmetry.", "In our tests on oxides of tetravalent or pentavalent Cr, so narrow a gap in r²SCAN with a U was typically a quarter of HSE06's. So it may be several times too narrow, though the only one that we could set against measurement was too wide."]}, "run_times": {"this_property": ["r²SCAN+U relaxation in a fixed cell, 7 runs (13 atoms, 245 k-points, spin-polarised): from 31 s (2 steps) to 65 s (6 steps) on 16 vCPUs (AMD EPYC), summing to 5.8 min.", "r²SCAN+U single point with band energies, 3 runs (13 atoms, 245 k-points, spin-polarised): from 23 s to 27 s (both of those: bands at 65 k-points) on 16 vCPUs (AMD EPYC), summing to 74 s.", "Together these used 1.9 vCPU-hours."]}}